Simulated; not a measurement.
{"formula": "AlVO4", "space_group": "C222_1", "property": "band gap", "method": {"name": "HSE06, without phonons or spin–orbit coupling, but for the values that name the coupling", "program": "dft"}, "notes": ["Coordinates of k are in the reciprocal axes of the conventional cell."], "caution": "The crystal's structure or ground state is in some doubt; see the notes after the results.", "values": {"band_gap_eV": 4.95, "gap_type": "direct", "valence_top_at": "Γ", "conduction_bottom_at": "Γ", "least_direct_gap_eV": 4.95, "band_gap_with_spin_orbit_eV": 4.94}, "structure": {"cell": {"a": 7.933, "b": 7.932, "c": 7.922}, "sites": [["Al", "4a", 0.2389, 0, 0], ["V", "4b", 0, 0.2611, 0.25], ["O", "8c", 0.1115, 0.1377, 0.1153], ["O", "8c", 0.1344, 0.3848, 0.3618]], "relaxed_in": "r²SCAN", "starting_structure": "a calculated one from the Alexandria database"}, "ground_state": {"method": "r²SCAN", "program": "dft", "energy_above_hull_meV_per_atom": 40, "band_gap_eV": 3.77, "magnetic_order": "none"}, "notes_on_the_results": {"notes": ["The conduction bands are as low at the zone-boundary point k = (1, 0, 0), to within 0.01 eV.", "The gap with spin–orbit coupling is HSE06's, less the 0.01 eV that the coupling takes from the gap in r²SCAN on this structure.", "The remaining notes are on the crystal's structure and ground state.", "The crystal lies 40 meV per atom above another structure of this formula, one from the Materials Project in space group P-1."], "on_the_method": {"known_error": "In our tests on 35 oxides of early transition metals to which it gave over 4 eV, HSE06's gap was always wider than the measured one, mostly an edge of absorption, by 1.0 eV on average."}}, "run_times": {"this_property": ["HSE06 single point with band energies (12 atoms, 32 k-points, bands at 1 k-point): 13 s on 16 vCPUs (AMD EPYC).", "r²SCAN+SOC single point with band energies (12 atoms, 32 k-points, with a search for the band edges over many further k-points): 20 s on 16 vCPUs (AMD EPYC).", "Together these used 8.8 vCPU-minutes.", "Of these, the runs added for a study of the band edges with spin–orbit coupling (methods run: r²SCAN+SOC) used 5.3 vCPU-minutes.", "A calculation may also rest on runs that weren't added for it."]}}